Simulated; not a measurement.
{"formula": "MgCo4Si6", "space_group": "I-42m", "property": "orbital make-up of the electronic states", "method": {"name": "r²SCAN, with Löwdin's projections of the states", "program": "our DFT code", "known_error": "In our tests on 61 crystals, our DFT code and VASP agreed within 0.05 eV on a centre and 1 point on a share nine times in ten, but another choice of orbitals often changes a share by 10 to 60% of itself, and typically moves a centre by 0.1 eV, or by 0.3 for an early metal's d and 0.7 for a metal's p."}, "notes": ["Our DFT code projects the states on free atoms' orbitals, made orthogonal by Löwdin's method, and our own script averages over energy, so counts and shares are approximate.", "A shell's centre is the mean energy of the middle 80% of its filled states, over all its element's atoms, and its marks are the means around their 10% and 90% points. Its count includes its share of the bonds, so a formally empty shell has one too.", "Energies are from the Fermi level, and states are counted down to −12 eV, or −17 for Si 3p. A shell may have gaps between its marks, so its centre is a mean and needn't be a level. Weight in a distant band can pull a mark far out, and the centre too.", "Densities of states are of both spins, and are converged to about 5%, except beside narrow peaks and in dips. Those at the Fermi level are averaged over about 0.1 eV, so beside a steep edge they take in its tail.", "The rest of the states lies in shells that aren't named, such as most elements' outer s, or in no orbital, as between the atoms. Most metals' empty p shells aren't projected on, so their neighbours' counts and shares take in part of that weight.", "The remaining notes are on the crystal's structure and ground state.", "r²SCAN puts the magnetic metals Cr, Fe and Co too low in energy beside many of their compounds, so one that has been made can seem unstable, most of all where that element is among its competing phases."], "structure": {"cell": {"a": 5.88, "c": 8.314}, "sites": [["Mg", "2a", 0, 0, 0], ["Co", "8i", 0.1817, 0.1817, 0.419], ["Si", "4c", 0, 0.5, 0], ["Si", "8i", 0.1675, 0.1675, 0.7022]], "relaxed_in": "r²SCAN", "starting_structure": "a calculated one from the Alexandria database"}, "values": {"filled_shells": {"Co 3d": {"electrons_per_atom": 8.1, "centre_eV": -2.62, "lower_mark_eV": -5.0, "upper_mark_eV": -1.3}, "Si 3p": {"electrons_per_atom": 2.8, "centre_eV": -4.51, "lower_mark_eV": -9.0, "upper_mark_eV": -1.6}}, "states_at_the_fermi_level_per_eV_per_atom": 0.18, "mean_states_per_eV_per_atom_in_ranges_from_the_fermi_level": {"−1.5 to 0 eV": 0.36, "−0.3 to 0 eV": 0.19, "0 to 0.3 eV": 0.23, "0 to 1.5 eV": 0.34}, "shares_at_the_fermi_level_percent": {"Co 3d": 54, "Si 3p": 33, "the rest": 13}, "states_at_the_fermi_level_per_eV_per_atom_of_its_element": {"Co 3d": 0.27, "Si 3p": 0.11}}, "ground_state": {"method": "r²SCAN", "program": "our DFT code", "energy_above_hull_meV_per_atom": 81, "magnetic_order": "none"}, "notes_on_the_results": {"notes": ["Within 1.5 eV of the Fermi level the density of states, per eV and atom and averaged over about 0.1 eV, is highest (1.09) at the lower end of that range. Within 1.5 eV of the Fermi level it is lowest (0.18) at −0.05 eV."]}, "run_times": {"this_property": ["Our DFT code, r²SCAN single point with density of states (11 atoms, 9×9×9 k-mesh, 16×16×16 k-mesh for the density of states): 45 s on 16 vCPUs (Intel Xeon)."]}}